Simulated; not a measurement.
{"formula": "VSi2", "space_group": "P6_422", "property": "sound speeds, the Debye temperature, and rough estimates of the thermal conductivity", "method": {"name": "Christoffel's equation for sound, starting from the crystal as relaxed in BLYP", "program": "dft", "run_in": "BLYP", "by_quantity": ["Debye temperature, longitudinal speed of sound, transverse speed of sound: BLYP, from the elastic constants"], "in_general": "The elastic constants, from strained cells in the ground state's own method, give the speeds and the Debye temperature. Cahill's model gives the conductivity of a glass, and Slack's formula a rough one for the crystal, with no scattering calculated and the anharmonicity guessed from Poisson's ratio. In our test on 51 measured crystals, with r²SCAN's elastic constants, Slack's was typically off by a factor of 2.6, either way. The ground state's own program gives the stresses. Our own scripts fit the elastic constants to them, and apply the published formulas."}, "structure": {"cell": {"a": 4.656, "c": 6.427}, "sites": [["V", "3c", 0.5, 0, 0], ["Si", "6i", 0.1624, 0.3248, 0]], "relaxed_in": "BLYP", "starting_structure": "a measured one from the Crystallography Open Database"}, "values": {"longitudinal_sound_speed_of_a_polycrystal_in_km/s": 8.38, "shear_sound_speed_of_a_polycrystal_in_km/s": 5.31, "Debye_mean_of_the_sound_speeds_in_km/s": 5.83, "highest_sound_speed_in_any_direction_in_km/s": 9.11, "lowest_sound_speed_in_any_direction_in_km/s": 5.24, "acoustic_impedance_of_a_polycrystal_in_MRayl": 37.1, "Debye_temperature_from_the_elastic_constants_in_K": 731, "least_lattice_thermal_conductivity_at_300_K_by_Cahill's_model_in_W/(m_K)": 1.39, "lattice_thermal_conductivity_at_300_K_by_Slack's_formula_in_W/(m_K)": null}, "notes_on_the_results": {"notes": ["Sound, from the elastic constants by the DFT code's BLYP: in a polycrystal 8.38 km/s lengthwise and 5.31 in shear, from a bulk modulus of 144 GPa, a shear modulus of 125 GPa and a density of 4.42 g/cm³. Its acoustic impedance is 37.1 MRayl.", "The three waves' speeds in km/s are 8.12, 5.27 and 5.24 along a; 9.11, 5.27 and 5.27 along c. Over all directions they range from 5.24 to 9.11.", "Debye temperature: 731 K, from a mean speed of 5.83 km/s, which is over the single crystal's directions and weights the slowest waves most.", "Cahill's model gives 1.39 W/(m K) at 300 K for the conductivity that its lattice would have as a glass, which is roughly the least that it could have.", "In BLYP it is a metal, whose electrons carry and scatter heat, so Slack's estimate is left out."]}, "run_times": {"this_calculation": ["BLYP relaxation in a fixed cell for the elastic constants, 4 runs (9 atoms, 2,475 k-points): from 7 s (3 steps) to 74 s (5 steps) on 16 vCPUs, summing to 2.4 min."]}}